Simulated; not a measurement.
{"formula": "CoRh2Ir9", "space_group": "P4/mmm", "property": "relaxed structure and formation energy", "method": {"name": "r²SCAN", "program": "our DFT code", "known_error": "On magnetic metals in our tests, it missed measured formation enthalpies by 0.08 eV per atom and volumes by 2% on average. Its competing phases and elements may have used any of our builds. Put on one zero, their energies agreed within 0.13 meV per atom in nine of ten, but about one magnetic run in fifty ended in another state."}, "notes": ["A learned potential took the relaxation's first steps, and DFT finished it. No distortion of lower symmetry was looked for, except any that an order of spins or orbitals brings, so the crystal may be unstable against one.", "The values with spin–orbit coupling rest on a further run, with no atom moved and the spins started along c. All the others leave it out. In our tests on six compounds, our DFT code and VASP differed by 0.01 eV per atom on average in the coupling's effect on the formation energy.", "The hull is built from a list of measured and predicted phases of these elements, in the same method. Most of those were relaxed by a learned potential and then loosely by DFT, which in a few left the potential's cell as it was.", "In our tests the cohesive energies of 22 transition metals missed by 0.4 eV per atom on average, and a compound carries its elements' errors in proportion.", "The states at the Fermi level are averaged over about 0.1 eV.", "A label such as Ir1 counts that element's sites, in the structure's order.", "The formation energy is relative to ferromagnetic fcc Co (lower in r²SCAN than its usual form), fcc Rh and fcc Ir.", "Our list of phases has no other structure of this formula, so none was compared.", "r²SCAN puts the magnetic metals Cr, Fe and Co too low in energy beside many of their compounds, so one that has been made can seem unstable, most of all where that element is among its competing phases. In our tests, the formation energies of CoSb, Co₂P, Zr₂Co, HfCo₂, FeGe, FeSi and Cr₃Si lay about 0.1 to 0.2 eV per atom above measured ones, but those of Pt's alloys with Cr or Fe (CrPt₃, FePt, FePt₃ and Fe₃Pt) lay about as far below.", "r²SCAN can give a metal moments that are too large, or that the real one lacks, and can choose the wrong order."], "values": {"formation_energy_eV_per_atom": 0.009, "energy_above_hull_meV_per_atom": 25, "cohesive_energy_eV_per_atom": 6.63, "band_gap_eV": 0.0, "states_at_fermi_level_per_eV_per_atom": 0.95, "unenhanced_sommerfeld_coefficient_mJ_per_K2_per_mol_of_atoms": 2.23, "density_g_per_cm3": 19.86, "volume_Å3_per_atom": 13.9, "magnetic_order": "antiferromagnetic", "kind_of_order_is_decided_in_this_method": true, "net_moment_μB_per_formula_unit": 0.0, "formation_energy_with_spin_orbit_eV_per_atom": -0.003, "band_gap_with_spin_orbit_eV": 0.0, "states_at_fermi_level_with_spin_orbit_per_eV_per_atom": 0.96, "dimensions_of_bonding": 3, "is_polar": false, "nearest_neighbours_Å": {"Co–Ir": 2.68, "Ir–Ir": 2.68, "Rh–Ir": 2.7}, "neighbours": {"Co": "12 Ir (8 at 2.68 and 4 at 2.70 Å) [cuboctahedron]", "Rh": "12 Ir (4 at 2.70 and 8 at 2.71 Å) [cuboctahedron]", "Ir1": "8 Ir at 2.68 Å and 4 Co at 2.70 Å [cuboctahedron]", "Ir2": "8 Ir at 2.70 Å and 4 Rh at 2.71 Å [cuboctahedron]", "Ir3": "4 Rh at 2.70 Å and 8 Ir (4 at 2.70 and 4 at 2.71 Å) [cuboctahedron]", "Ir4": "2 Co at 2.68 Å, 8 Ir (2 at 2.68, 4 at 2.70 and 2 at 2.71 Å) and 2 Rh at 2.71 Å [cuboctahedron]"}, "shortest_distances_of_other_pairs_Å": {"Co–Rh": 3.79, "Co–Co": 3.82, "Rh–Rh": 3.82}, "lowest_mixture_of_other_formulas": [{"formula": "RhIr8", "space_group": "I4/mmm", "share_of_atoms": 0.625, "formation_energy_eV_per_atom": -0.012, "structure_is_from": "Alexandria"}, {"formula": "RhIr2", "space_group": "Immm", "share_of_atoms": 0.292, "formation_energy_eV_per_atom": -0.027, "structure_is_from": "Alexandria"}, {"formula": "Co", "share_of_atoms": 0.083}], "energy_above_that_mixture_meV_per_atom": 25}, "structure": {"cell": {"a": 3.82, "c": 11.432}, "sites": [["Co", "1a", 0, 0, 0], ["Rh", "2g", 0, 0, 0.3317], ["Ir", "1c", 0.5, 0.5, 0], ["Ir", "2e", 0, 0.5, 0.5], ["Ir", "2h", 0.5, 0.5, 0.3327], ["Ir", "4i", 0, 0.5, 0.164]], "relaxed_in": "r²SCAN", "before_relaxation": {"source": "a calculated one from the Alexandria database", "space_group": "P4/mmm", "cell": {"a": 3.842, "c": 11.515}, "sites": [["Co", "1a", 0, 0, 0], ["Rh", "2g", 0, 0, 0.3307], ["Ir", "1c", 0.5, 0.5, 0], ["Ir", "2e", 0, 0.5, 0.5], ["Ir", "2h", 0.5, 0.5, 0.3323], ["Ir", "4i", 0, 0.5, 0.1628]]}}, "run_times": {"relaxation_and_ground_state": ["The learned potential PET-OMat, first guess at the structure, which DFT may not use (12 atoms): 12 s on 4 vCPUs (AMD EPYC).", "Our DFT code, r²SCAN single point, 6 runs (12 atoms): from 10 s (243 k-points, light settings) to 26 s (243 k-points, spin-polarised, light settings) on 4 vCPUs, summing to 2.0 min.", "Our DFT code, r²SCAN single point, 7 runs (spin-polarised): from 10 s (24 atoms, 100 k-points, light settings) to 53 s (24 atoms, 320 k-points) on 16 vCPUs, summing to 2.6 min.", "Our DFT code, r²SCAN relaxation, 3 runs (spin-polarised): from 15 s (12 atoms, 256 k-points, 4 steps) to 67 s (24 atoms, 320 k-points, 3 steps) on 16 vCPUs (AMD EPYC), summing to 2.0 min.", "Our DFT code, r²SCAN relaxation (24 atoms, 120 k-points, spin-polarised, 5 steps): 18 min on 16 vCPUs (Intel Xeon).", "Our DFT code, r²SCAN relaxation (24 atoms, 320 k-points, spin-polarised, 4 steps): 20 min on 32 vCPUs (Intel Xeon).", "Our DFT code, r²SCAN single point, 2 runs (24 atoms, 320 k-points, spin-polarised): 2.2 to 4.9 min each on 32 vCPUs (AMD EPYC).", "Our DFT code, r²SCAN single point with band energies (24 atoms, 320 k-points, bands at 113 k-points, spin-polarised): 90 s on 16 vCPUs (AMD EPYC).", "Our DFT code, r²SCAN single point with density of states (24 atoms, 60 k-points, 480-point k-mesh for the density of states, spin-polarised): 36 s on 16 vCPUs (AMD EPYC).", "Our DFT code, r²SCAN+SOC single point with density of states (24 atoms, 60 k-points, 480-point k-mesh for the density of states): 2.9 min on 16 vCPUs (Intel Xeon).", "Together these used 22 vCPU-hours."]}}